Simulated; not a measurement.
{"formula": "RbCl", "space_group": "Fm-3m", "property": "the electronic and static permittivities, Born charges and optical vibrations at Γ", "method": {"name": "the dielectric response, starting from the crystal as relaxed in r²SCAN0", "program": "our DFT code", "run_in": "r²SCAN0", "as_run": ["Our DFT code calculated the response to a field and the vibrations at Γ by perturbation theory in r²SCAN0, for the relaxed crystal."], "by_quantity": ["birefringence: r²SCAN0, of the electrons alone, at long wavelengths; in size", "refractive index: r²SCAN0, of the electrons alone, at long wavelengths"], "in_general": "Perturbation theory gives the electronic permittivity and, except in most magnets, the Born charges. Where it can't take the ground state's functional, another stands in. Harmonic vibrations give the ions' part. Against measurements, r²SCAN's electronic permittivity was typically 5% off (HSE06's 2%), at worst 31% high or 66% low, and the top frequency 3%. Across 120 crystals, r²SCAN's static permittivity was typically 4% off below 20, and 21% above. Our DFT code gives the electrons' response and force constants. A repeat uses VASP. Our own scripts take slopes where runs give only forces or Berry phases, impose symmetry and sum rules, find the modes, and apply Gonze and Lee's formulas."}, "notes": ["Our DFT code calculated the response to a field and the vibrations at Γ by perturbation theory in r²SCAN0, for the relaxed crystal."], "values": {"electronic_permittivity": 2.19, "static_permittivity": 4.8, "refractive_index": 1.479, "birefringence": 0, "lowest_optical_vibration_at_Γ_in_cm⁻¹": 118, "highest_vibration_at_Γ_without_the_longitudinal_shift_in_cm⁻¹": 118, "highest_vibration_at_Γ_with_the_longitudinal_shift_in_cm⁻¹": 174}, "structure": {"cell": {"a": 6.599}, "sites": [["Rb", "4a", 0, 0, 0], ["Cl", "4b", 0.5, 0.5, 0.5]], "relaxed_in": "r²SCAN0", "starting_structure": "a measured one from the Crystallography Open Database"}, "notes_on_the_results": {"notes": ["Electronic permittivity ε∞, with the ions held: 2.19. Well below the gap and above the vibrations, the mean gives a refractive index of 1.479.", "Born charges in e, as means over directions: Rb +1.15, Cl −1.15.", "Static permittivity, with the ions free and the cell held: 4.76. The ions' part comes from the vibration at 118 cm⁻¹, whose kinetic energy is 71% Cl and 29% Rb.", "Optical vibrations at Γ, without the longitudinal shift, in cm⁻¹: 118* (×3). Those marked * are infrared-active. With the field that a long polar wave brings, the highest frequency in any direction is 174 cm⁻¹."]}, "run_times": {"this_calculation": ["Our DFT code, r²SCAN0 DFPT Γ-point phonons with their ground state (2 atoms, 5×5×5 k-mesh): 17 s on 16 vCPUs (Intel Xeon).", "Our DFT code, r²SCAN0 single point (2 atoms, 4×4×4 k-mesh): 4 s on 16 vCPUs (Intel Xeon).", "Our DFT code, r²SCAN0 DFPT permittivity and Born charges with their ground state (2 atoms, 4×4×4 k-mesh): 10 s on 16 vCPUs (Intel Xeon).", "Together these used 8.3 vCPU-minutes."]}}